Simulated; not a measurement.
{"formula": "TbBi2O4Cl", "space_group": "P4/mmm", "property": "large polarons", "method": {"name": "r²SCAN, by Fröhlich's model and Feynman's solution of it, from the band masses, the Born charges and the vibrations at Γ", "program": "our DFT code", "known_error": "In our tests on six simple semiconductors and halides, the electrons' coupling lay within 20% of the value that follows from measurements in five (listed by Devreese, arXiv:cond-mat/0004497) and was half of it in CuCl (whose measured phonon we took from memory), and holes, edges of d or f bands and compounds of Pb, Bi or Po weren't tested; none of those tests used our PAW files with 4f in the core."}, "notes": ["Spin–orbit coupling is left out. Where an edge is made of the levels of Bi, other than s levels, it can change that carrier's mass severalfold, and the other values change with the mass.", "With 4f held in the core, the band edges are those of the other electrons, and the real crystal may have a 4f level between them.", "Masses are in electron masses, at the polar phonons' energy from each band edge, and α is the Fröhlich coupling. The model leaves out short-range forces, which can trap a carrier whatever its α.", "The remaining notes are on the crystal's structure and ground state.", "Tb is calculated as trivalent, with its 4f electrons held in the core, so their moment and levels are left out. Its PAW file is pslibrary's, regenerated with an added f projector that was set by agreement with VASP.", "Tb's filled 4f level can really lie above the anions' bands, and narrow the gap greatly.", "The gap in r²SCAN is typically 20 to 30% too narrow, by our tests.", "With spin–orbit coupling a gap in r²SCAN is usually too narrow, so it needn't be nearer the real one than the gap without.", "The ground state's values with spin–orbit coupling are our DFT code's without it, plus the changes that VASP finds in r²SCAN, since our DFT code can't add it with our PAW files that hold 4f electrons in the core."], "caution": "The crystal's structure or ground state is in some doubt; see the notes after the results.", "structure": {"cell": {"a": 3.868, "c": 8.989}, "sites": [["Tb", "1a", 0, 0, 0], ["Bi", "2h", 0.5, 0.5, 0.2776], ["O", "4i", 0, 0.5, 0.1547], ["Cl", "1b", 0, 0, 0.5]], "relaxed_in": "r²SCAN", "starting_structure": "a measured one from the Crystallography Open Database"}, "values": {"electron_frohlich_coupling": 1.48, "electron_polaron_binding_meV": 71, "electron_polaron_mass_m_e": 0.38, "hole_frohlich_coupling": 2.96, "hole_polaron_binding_meV": 145, "hole_polaron_mass_m_e": 2.1, "mean_longitudinal_polar_phonon_meV": 47}, "ground_state": {"method": "r²SCAN", "program": "our DFT code", "energy_above_hull_meV_per_atom": 0, "magnetic_order_without_4f_moments": "none"}, "notes_on_the_results": {"notes": ["ε∞ is 5.10 and ε₀ is 24.8, and 1/ε∞ − 1/ε₀, as a mean over directions, is 0.155. The longitudinal polar modes that screen most lie between 16 and 68 meV. One mean stands for them only roughly.", "Electrons, at Γ: the conductivity mass is 0.29, and α uses ⟨√m⟩² = 0.29. Summed over the polar modes, α is 1.48, and with a mean phonon of 47 meV the length √(ħ/2mω) is 16.7 Å. The polaron is bound by 70.8 meV, and its mass is 0.38.", "Holes, at R: the conductivity mass is 0.99, and α uses ⟨√m⟩² = 1.2. Summed over the polar modes, α is 2.96, and with a mean phonon of 47 meV the length √(ħ/2mω) is 8.3 Å. The polaron is bound by 145 meV, and its mass is 2.1. With the band's anisotropy, the coupling is taken to add to the polaron's mass as α = 3.49 would in a round band. By direction and band, the masses run from about 0.51 to 3.8 or more, so one mass stands for them only roughly.", "The remaining notes are on the crystal's structure and ground state.", "The ground state's band edges weren't searched for again with spin–orbit coupling, so its gap with that may be too wide."]}, "run_times": {"this_property": ["Our DFT code, r²SCAN DFPT Γ-point phonons, permittivity and Born charges with their ground state (8 atoms, 100 k-points, 400-point k-mesh for the field's response in a reduced basis, 1,176-point k-mesh for the sum of the electric susceptibility): 1.7 min on 16 vCPUs (Intel Xeon).", "Our DFT code, r²SCAN single point with band energies, 4 runs (8 atoms, 72 k-points): from 7 s (bands at 11 k-points) to 14 s (bands at 49 k-points) on 4 vCPUs (Intel Xeon), summing to 43 s.", "Together these used 31 vCPU-minutes."]}}